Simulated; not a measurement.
{"film": "amorphous Ga₂O₃", "defect": "one H in an oxygen vacancy", "series": "Single H atoms in oxygen vacancies in amorphous Ga₂O₃, from site to site", "method": "Plane-wave PAW DFT in our DFT code, at the one k-point (¼, ¼, ¼) and at the film's own fixed lattice. r²SCAN found the structures, with the middle of a smooth cutoff at 330 eV in the searches and then at 540 eV. HSE06, DD-PBE0 and HISS are single points at those structures, at 510 eV. DD-PBE0 has 1/ε∞ = 0.307 of exact exchange, by the film's calculated ε∞, and HISS is a double range-separated hybrid. An even number of electrons was relaxed without spin, and then tested for a lower magnetic state in r²SCAN, but in the hybrids only at saddles with a narrow gap. \"HSE06, relaxed\" is no single point, but has each structure converged again in HSE06. At each charge DFT relaxed starting structures about the site, and for a full shell that stayed there a learned potential proposed more. The lowest form at the site was taken, which needn't be the lowest in the cell. Where hops were searched, it then settled, step by step, into any lower minimum that it reaches with its electrons kept, either over less than 0.2 eV or, if that minimum is no hop away, by a way no higher than its lowest hop. Values are for the settled form unless they say otherwise. Only forms with the H on metal were searched, and a hydroxyl beside trapped electrons may lie lower. Further electrons count as the defect's if a metal within 4.2 Å of the H has a good share of them, so their trap may be a new bond beside it. Some starts at −1 moved metals or an O by 1 to 3 Å to make room for one, and how fast such a form arises is unknown. The learned potential followed up only the first round of those starts, and only where that gave a new or lower form. A formation energy has the Fermi level at the conduction edge, counts O from ½O₂ and H from ½H₂ at rest, and has Kumagai and Oba's correction for a charge's images. A level (q/q′) is the Fermi level at which those charges tie. Levels are counted from the same method's conduction edge in the perfect cell, with its atoms at rest, so a negative one is in the gap and a positive one in the band. That edge is at Γ, from a 2×2×2 mesh. Electrons that spread over more than a quarter of the atoms are the band's, and give no value. Atoms' shares and charges, lengths and harmonic wavenumbers are r²SCAN's. A free energy adds the ideal gas and three modes for each atom that comes or goes, and no other change in the film's vibrations or edges. To see whether the glass itself had relaxed, each full shell's form was undone, with any missing O put back in the best of up to 25 holes. A form one hop away wasn't, and may include such a gain. It's the end of one of the lowest few hops, and others may end lower. In, Ga and Zn count as bonded to O within 2.65, 2.35 and 2.5 Å, and to H within 2.45, 2.2 and 2.25. A bond to O is broken or made if it passes that by 0.15 Å on both sides. Coordinates are in Å from the O, the vacant site, the H or the middle of two H.", "film's_making": "The film is modelled by 8 cubic, periodic and stoichiometric cells of 180 atoms, with no surface and no hydrogen of their own. A learned potential cooled each from a melt, at 10 K/ps from 1,900 to 700 K, at no pressure. r²SCAN relaxed the cells to zero pressure, though a cube keeps a shear stress of about 1 GPa, and aged them: it put a vacancy (neutral, and +2) or a proton at each O, or a hydride beside each metal atom, relaxed, undid that and relaxed again, and kept any form that was over 0.04 eV lower with no O–O or metal–metal bond. A wider search can still find lower ones. A sputtered or ALD film isn't made so, and its structure may differ.", "known_errors": "At 34 sites r²SCAN's search was repeated with twice the effort and another seed. Of their 60 forms, 49 kept their energy within 0.05 eV. Seven came out lower, by up to 0.4 eV (about 30% of r²SCAN's gap), and four higher, by up to 0.75. Forms in five compositions were relaxed again in cells eight times as large, in r²SCAN at the lower cutoff and with no new search. Some bare vacancies then gave their electrons to the band, and fell by 0.4 to 1.5 eV (30% of r²SCAN's gap or more), so the small cell can hold forms that a film wouldn't. They were all three neutral ones whose filled level lay within 0.3 eV of the conduction edge, three of 13 from there to 0.7, and seven of nine at +1 within 0.6, but none of 13 deeper forms. With electrons kept at the defect, 39 levels moved by 0.05 eV (root mean square; 4% of that gap), and 81 formation energies by 0.06, but 20 others, in which more than five atoms move over 0.5 Å, by 0.18 (15%). At the same structures, 16 r²SCAN levels differed in VASP by 0.04 eV, and 40 formation energies by 0.07 (root mean squares; 3 and 5% of the gap). From each method's conduction edge, 29 levels lay on average 0.57 eV higher in r²SCAN than in the RPA with G₀W₀'s edge, and 0.40 higher in HSE06 (19 and 14% of G₀W₀'s gap). DD-PBE0's and HISS's differed from the RPA's by 2 and 5% of it (root mean squares), though their gaps are 17% wider. Those tests were made before starts that rearrange the film were added at −1. With about twice the starts, that form's energy then stayed within 0.05 eV at 11 of 16 sites, fell at two, by up to 0.7 eV (about half of r²SCAN's gap), and rose at three, by up to 0.5. In cells eight times as large, 20 forms with two electrons trapped beside one H were relaxed again too. Five of the nine whose filled level lay over r²SCAN's conduction edge or within 0.3 eV of it gave them to the band, but none of 11 deeper ones. With their electrons kept, their levels moved by 0.05 eV (root mean square; 3% of r²SCAN's gap). ", "lab_check": "We found no measured thermodynamic level or formation energy of this defect in an amorphous film, so those and their trends with composition are unchecked. In crystalline ZnO, r²SCAN makes H on an O site a shallow donor, as is observed. Five of hydrogen's harmonic wavenumbers in crystalline ZnO and In₂O₃ were 5.3% from measured ones in r²SCAN (root mean square, with the stretches' anharmonicity taken out), which just misses our bar of 5%. This defect's two were 8% low and 5% high. HSE06's gap of amorphous InGaZnO₄ is 21% under measured ones, and DD-PBE0's and HISS's are 8 to 9% over.", "cell": {"atoms": "Ga72 O108", "side_Å": 12.74, "film's_density_g/cm³": 5.26}, "site": "cell 3, site 144 (Ga3), an O that was chosen at random, apart from its cell's others", "that_O_in_the_perfect_film": {"its_metals_(and_how_many_O_each_has)": "Ga at 1.86 Å (5 O), Ga at 1.89 Å (5 O), Ga at 1.96 Å (5 O)", "Bader_charge_e": -1.32, "electron's_potential_energy_over_the_mean_at_O_eV": -0.2, "atoms_within_3.5_Å_xyz": "O 0.00 0.00 0.00; Ga -0.80 0.76 1.50; Ga 0.64 0.07 -1.78; Ga 1.32 -1.17 0.86; O 2.09 -1.29 -0.91; O 0.15 -0.78 2.55; O -0.92 0.89 -2.61; O 2.44 0.05 1.75; O -0.92 2.74 0.96; O 2.23 1.07 -1.90; O -2.60 0.47 1.91; O 0.79 -2.96 1.13; O -3.18 -0.46 -0.75; O -1.50 -2.86 -0.71; O 0.14 1.64 2.90; Ga -2.63 0.72 -1.94; O 2.14 2.46 0.81; O 0.73 -1.34 -3.06"}, "cell's_gap_eV": {"r²SCAN": 2.41, "HSE06": 3.58, "DD-PBE0": 4.88, "HISS": 4.64, "HSE06, relaxed": 3.61}, "calculated_static_permittivity_in_the_correction": 11.1, "charges": [{"charge": "+1", "starting_structures": "25", "hydrogen_is": "H on metal", "hydrogen": [{"nearest_O_Å": 2.75, "its_metals": "Ga at 1.56 Å (3 O)", "Bader_charge_e": -0.41}], "from_the_chosen_site_Å": 0.63, "film's_change": {"furthest_move": "O by 0.68 Å", "move_over_0.5_Å": "1 O", "bonds_broken": "3 Ga–O", "bonds_made": "1 Ga–O"}, "atoms_within_3.5_Å_xyz": "H 0.00 0.00 0.00; Ga -0.43 -0.02 1.50; Ga 1.17 -0.48 -2.15; O 1.85 -1.79 -0.98; O 0.64 -1.34 2.36; O -0.44 0.33 -2.74; Ga 1.98 -1.86 0.90; O -0.39 2.73 0.90; O -2.24 -0.01 1.86; O -2.68 -0.86 -0.77; O 0.45 1.14 2.70; Ga -2.15 0.28 -2.02; O -2.38 1.82 -0.92; O 2.80 -0.30 1.52; Ga -0.55 3.23 -0.88; O 2.72 0.54 -1.97; Ga -3.18 1.02 0.62; O 2.64 2.13 0.66", "H's_wavenumbers_cm⁻¹": [1862, 694, 614], "formation_energy_eV": {"r²SCAN": 4.27, "HSE06": 4.39, "DD-PBE0": 4.95, "HISS": 4.97, "HSE06, relaxed": 4.42}, "of_which_the_images'_correction_in_r²SCAN_eV": 0.12, "to_add_for_a_free_energy_eV": {"for its O, against 0.2 bar of O₂": {"100 °C": -0.39}, "for its H, against 0.05 bar of H₂": {"100 °C": 0.31, "250 °C": 0.43}, "note": "Those two gases can't be in equilibrium together. In H₂, water sets a far lower potential for O, which wasn't calculated."}}, {"charge": "0", "starting_structures": "12, of which 3 gave electrons to the conduction band", "hydrogen_is": "H on metal", "hydrogen": [{"nearest_O_Å": 2.785, "its_metals": "Ga at 1.58 Å (3 O)", "Bader_charge_e": -0.38}], "trapped_electrons": {"of_the_highest_filled_level": "Ga with 4 O has 28% (and gains 0.48 e), Ga with 3 O has 6% (and gains 0.33 e)", "closest_of_those_metals": "Ga–Ga at 3.84 Å, against 3.65 in the perfect film"}, "from_the_chosen_site_Å": 0.51, "film's_change": {"furthest_move": "O by 0.44 Å", "bonds_broken": "2 Ga–O", "bonds_made": "1 Ga–O"}, "trapped_electrons'_Kohn–Sham_level_eV": {"r²SCAN": 0.12, "HSE06": -0.3, "DD-PBE0": -1.34, "HISS": -0.79, "HSE06, relaxed": -0.47}, "formation_energy_eV": {"r²SCAN": 4.78, "HSE06": 4.76, "DD-PBE0": 4.86, "HISS": 5.12, "HSE06, relaxed": 4.76}}, {"charge": "−1", "starting_structures": "53, of which 6 gave electrons to the conduction band and 5 went to another place or bonding", "hydrogen_is": "H on metal", "hydrogen": [{"nearest_O_Å": 2.452, "its_metals": "Ga at 1.54 Å (4 O)", "Bader_charge_e": -0.41}], "trapped_electrons": {"of_the_highest_filled_level": "Ga with 3 O has 24% (and gains 0.78 e), Ga with 3 O has 16% (and gains 0.50 e)", "closest_of_those_metals": "Ga–Ga at 2.41 Å, against 2.94 in the perfect film"}, "from_the_chosen_site_Å": 0.99, "film's_change": {"furthest_move": "Ga by 0.75 Å", "move_over_0.5_Å": "1 Ga and 1 O", "bonds_broken": "3 Ga–O", "bonds_made": "1 Ga–O"}, "atoms_within_3.5_Å_xyz": "H 0.00 0.00 0.00; Ga 0.70 -0.30 -1.34; O -0.92 0.34 -2.25; Ga 1.16 -1.65 1.56; Ga -0.72 -0.50 2.55; O 2.07 -1.75 -0.10; Ga -2.45 0.28 -1.25; O 2.41 0.57 -1.31; O 0.73 2.81 -0.84; O -2.90 -0.84 0.09; O 0.86 -1.86 -2.38; Ga 2.36 2.09 -0.23; O 2.12 1.80 1.51; O -2.63 1.78 -0.05; Ga -0.92 3.13 0.04; O -0.71 2.67 1.82", "H's_wavenumbers_cm⁻¹": [1974, 836, 531], "trapped_electrons'_Kohn–Sham_level_eV": {"r²SCAN": -1.07, "HSE06": -1.79, "DD-PBE0": -2.93, "HISS": -2.48, "HSE06, relaxed": -1.79}, "formation_energy_eV": {"r²SCAN": 4.86, "HSE06": 4.5, "DD-PBE0": 4.04, "HISS": 4.4, "HSE06, relaxed": 4.47}, "of_which_the_images'_correction_in_r²SCAN_eV": 0.12, "to_add_for_a_free_energy_eV": {"for its O, against 0.2 bar of O₂": {"100 °C": -0.39}, "for its H, against 0.05 bar of H₂": {"100 °C": 0.32}, "note": "Those two gases can't be in equilibrium together. In H₂, water sets a far lower potential for O, which wasn't calculated."}}], "level_(+1/−1)_from_the_conduction_edge_eV": {"r²SCAN": 0.3, "HSE06": 0.06, "DD-PBE0": -0.46, "HISS": -0.29, "HSE06, relaxed": 0.03}, "stable_charge_at_the_conduction_edge,_before_any_hop": {"r²SCAN": "+1", "HSE06": "+1", "DD-PBE0": "−1", "HISS": "−1", "HSE06, relaxed": "+1"}, "those_methods_agree_on_it": false, "formation_energy_of_this_site's_vacancy_with_no_H,_before_any_settling_elsewhere,_by_charge_eV": {"+2": {"r²SCAN": 5.11, "HSE06": 5.44, "DD-PBE0": 6.59, "HISS": 6.53}, "0": {"r²SCAN": 4.42, "HSE06": 4.23, "DD-PBE0": 4.29, "HISS": 4.42, "HSE06, relaxed": 4.23}}, "energy_of_filling_it_from_H₂,_for_each_H,_with_electrons_at_the_conduction_edge_eV": {"from charge 0 to +1": {"r²SCAN": -0.15, "HSE06": 0.16, "DD-PBE0": 0.66, "HISS": 0.56, "HSE06, relaxed": 0.19}, "from charge +2 to +1": {"r²SCAN": -0.84, "HSE06": -1.06, "DD-PBE0": -1.63, "HISS": -1.56}}, "notes": ["At charge 0, in r²SCAN, HSE06 and relaxed HSE06, the highest filled level lies over the conduction edge or within 0.6 eV of it, so in a larger cell the band may take its electrons."], "note_on_the_runs": "A run of rough relaxations has up to four, with the time of all and the steps of the longest.", "run_times": ["rough r²SCAN relaxations of a search, in our DFT code, 19 runs (180 atoms): 42 to 473 s each on 8 vCPUs (AMD EPYC, Intel Xeon).", "relaxations with a learned potential, and not DFT, 2 runs (180 atoms): 5 to 8 s each on one shared H100.", "rough r²SCAN relaxations of a search, in our DFT code, 18 runs (180 atoms): 124 to 2,491 s each on 4 vCPUs (AMD EPYC, Intel Xeon).", "r²SCAN relaxation and single point, in our DFT code, 4 runs (180 atoms): 239 to 362 s each on 8 vCPUs (AMD EPYC, Intel Xeon).", "single points in HSE06, DD-PBE0, HISS, with the search for lower states, in our DFT code, 4 runs (180 atoms): 44 to 90 s each on one H200.", "HSE06 relaxation and single point, in our DFT code, 4 runs (180 atoms): 22 to 36 s each on one H200.", "r²SCAN force constants by finite differences, in our DFT code, 3 runs (180 atoms): 273 to 324 s each on 8 vCPUs (AMD EPYC).", "the molecule O₂ in each method, in our DFT code (2 atoms): 46 s on one H200.", "the molecule H₂ in each method, in our DFT code (2 atoms): 47 s on one H200.", "single points in r²SCAN, HSE06, DD-PBE0, HISS, with the search for lower states, in our DFT code (180 atoms): 117 s on one H200.", "single points in HSE06, with the search for lower states, in our DFT code (180 atoms): 40 s on one H200."]}